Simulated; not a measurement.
{"formula": "Ag4SO4", "space_group": "I-42m", "property": "plasma frequency and Fermi velocity", "method": {"name": "r²SCAN", "program": "The DFT code and BoltzTraP2 26.3.1", "known_error": "In our tests on 28 metals, its plasma frequencies missed the measured ones by 13% in the median and were mostly too high, most of all in the magnets Fe and FeSn, at 1.7 and 2.6 times the measured."}, "notes": ["The remaining notes are on the crystal's structure and ground state.", "r²SCAN puts Cu's and Ag's filled d levels too high, so such a compound's gap is typically 0.8 to 1.5 eV too narrow, and can close."], "caution": "Some of these results are doubtful; see the notes after them.", "structure": {"cell": {"a": 8.195, "c": 4.136}, "sites": [["Ag", "8f", 0.334, 0, 0], ["S", "2b", 0, 0, 0.5], ["O", "8i", 0.1064, 0.1064, 0.2992]], "relaxed_in": "r²SCAN", "starting_structure": "a calculated one, made by putting other elements into a structure from the Materials Project or the Crystallography Open Database and relaxing it with the learned potential PET-OMat"}, "values": {"plasma_frequency_eV": null, "rms_fermi_velocity_1e5_m_per_s": null, "resistivity_times_mean_free_path_1e-16_ohm_m2": null}, "ground_state": {"method": "r²SCAN", "program": "dft", "energy_above_hull_meV_per_atom": 78, "magnetic_order": "none"}, "notes_on_the_results": {"notes": ["The sums over the Fermi surface are at 300 K, without spin–orbit coupling. The plasma frequency is Drude's, unscreened. All electrons are taken to have one mean free path λ, which isn't calculated. Correlations that make electrons heavier are left out. The figures below failed a check, so they are only a guide, and aren't given as values.", "The plasma frequency is 0.32 eV in the ab plane and 2.05 along c, with a root mean square of 1.21. The root-mean-square velocity is 5.93 × 10⁵ m/s. On their own k-mesh, these sums have 0.025 states per eV and atom at the Fermi level.", "The resistivity times λ is 2100 × 10⁻¹⁶ Ω m² in the ab plane and 81.0 along c, with a harmonic mean of 225. A product of over 999 isn't given as a value, since it is only rough, and the k-mesh's noise can make it far too low.", "These figures aren't settled: between the two densest k-meshes that were used, the lowest, the middle and the highest plasma frequency differ by 0.04, 0.04 and 0.14 eV, and their root mean square by 7%.", "These figures fail our check of the slopes at some points, where the interpolated ones are about 20% too shallow."]}, "run_times": {"this_property": ["r²SCAN single point with band energies (9 atoms, 320 k-points, bands at 78 k-points): 17 s on 4 vCPUs (AMD EPYC).", "r²SCAN single point with band energies, 27 runs (9 atoms, 320 k-points): from 10 s (bands at 159 k-points) to 34 s (bands at 1,318 k-points) on 16 vCPUs (AMD EPYC), summing to 10 min.", "BoltzTraP2, band interpolation and Boltzmann transport, 5 runs (9 atoms, 2 bands): from 2 s (357 irreducible k-points) to 46 s (2,418 irreducible k-points) on 4 vCPUs (AMD EPYC), summing to 61 s.", "BoltzTraP2, band interpolation and Boltzmann transport, 2 runs (9 atoms, 2 bands): 3.2 min (6,591 irreducible k-points) and 22 min (14,322 irreducible k-points) on 32 vCPUs.", "Together these used 16 vCPU-hours."]}}